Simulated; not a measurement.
{"formula": "NaAgMoCl6", "space_group": "P-31c", "property": "relaxed structure and formation energy", "method": {"name": "r²SCAN+U (U = 2.7 eV on Mo)", "program": "dft", "known_error": "On oxides and halides with a U in our tests, it missed measured formation enthalpies by 0.03 eV per atom and volumes by 1% on average. Its competing phases and elements may have used any of our builds. Put on one zero, their energies agreed within 0.13 meV per atom in nine of ten, but about one magnetic run in fifty ended in another state."}, "notes": ["A learned potential took the relaxation's first steps, and DFT finished it. No distortion of lower symmetry was looked for, except any that an order of spins or orbitals brings, so the crystal may be unstable against one.", "The hull is built from a list of measured and predicted phases of these elements, in the same method. Most of those were relaxed by a learned potential and then loosely by DFT, which in a few left the potential's cell as it was.", "The energies of the metals with a U, and of O₂, F₂ and Cl₂, each have a shift that is fitted to measured formation enthalpies.", "The formation energy is relative to bcc Na, fcc Ag, Mo's fitted energy and Cl₂'s fitted energy.", "Our list of phases has no other structure of this formula, so none was compared.", "The gap in r²SCAN+U may be too narrow, but a U on Mo or W can also open a gap in a crystal that is really a metal.", "r²SCAN+U can choose the wrong magnetic order, or give one to a crystal that really has none."], "caution": "Some of these results are doubtful; see the notes after them.", "structure": {"cell": {"a": 6.635, "c": 11.511}, "sites": [["Na", "2c", "1/3", "2/3", 0.25], ["Ag", "2b", 0, 0, 0], ["Mo", "2d", "2/3", "1/3", 0.25], ["Cl", "12i", 0.0388, 0.3697, 0.6287]], "relaxed_in": "r²SCAN+U (U = 2.7 eV on Mo)", "before_relaxation": {"source": "a calculated one from the Alexandria database", "space_group": "P-31c", "cell": {"a": 6.701, "c": 11.548}, "sites": [["Na", "2c", "1/3", "2/3", 0.25], ["Ag", "2b", 0, 0, 0], ["Mo", "2d", "2/3", "1/3", 0.25], ["Cl", "12i", 0.0418, 0.3732, 0.629]]}}, "values": {"formation_energy_eV_per_atom": -1.19, "energy_above_hull_meV_per_atom": 33, "band_gap_eV": 0.69, "gap_is_direct": true, "least_direct_gap_eV": 0.69, "density_g_per_cm3": 3.33, "volume_Å3_per_atom": 24.38, "magnetic_order": "ferromagnetic", "kind_of_order_is_decided_in_this_method": false, "net_moment_μB_per_formula_unit": 2.0, "dimensions_of_bonding": 3, "is_polar": false, "nearest_neighbours_Å": {"Mo–Cl": 2.41, "Na–Cl": 2.74, "Ag–Cl": 2.77}, "neighbours": {"Na": "6 Cl at 2.74 Å [NaCl₆ octahedron, angles 77 to 96°]", "Ag": "6 Cl at 2.77 Å [AgCl₆ octahedron, angles 86 to 94°]", "Mo": "6 Cl at 2.41 Å [MoCl₆ octahedron]", "Cl": "1 Mo at 2.41 Å, 1 Na at 2.74 Å and 1 Ag at 2.77 Å"}, "shortest_distances_of_other_pairs_Å": {"Na–Mo": 3.83}, "lowest_mixture_of_other_formulas": [{"formula": "Na2MoCl6", "space_group": "P2_1/c", "share_of_atoms": 0.5, "formation_energy_eV_per_atom": -1.541, "structure_is_from": "Alexandria"}, {"formula": "MoCl3", "space_group": "C2/m", "share_of_atoms": 0.222, "formation_energy_eV_per_atom": -1.299, "structure_is_from": "the Materials Project"}, {"formula": "Ag3Cl5", "space_group": "C2/m", "share_of_atoms": 0.148, "formation_energy_eV_per_atom": -0.569, "structure_is_by_analogy": true}, {"formula": "Ag3Cl4", "space_group": "P-1", "share_of_atoms": 0.13, "formation_energy_eV_per_atom": -0.613, "structure_is_by_analogy": true}], "energy_above_that_mixture_meV_per_atom": 33}, "notes_on_the_results": {"notes": ["Through its 6 Cl, Na shares edges with 3 Mo, and corners with 6 Ag. Through its 6 Cl, Ag shares corners with 6 Na and 6 Mo. Through its 6 Cl, Mo shares edges with 3 Na, and corners with 6 Ag.", "The magnetic order is undecided, since the lowest states are too close to rank with confidence.", "The gap depends on the order: in r²SCAN+U and on the same k-points, another state, with opposed spins and no net moment, has a gap that is 0.20 eV wider.", "Occupations of the d shells' natural orbitals, out of 1 for each spin, with U = 2.7 eV on Mo: Mo, majority 0.98 × 2, 0.43 × 2, 0.31 and minority 0.37 × 2, 0.19, 0.15 × 2.", "The electrons with a U may settle in several states, and this is the lowest that a search found in this cell.", "The band gap is direct, at Γ. Both edges of the gap belong to the majority spin."]}, "run_times": {"relaxation_and_ground_state": ["The learned potential PET-MAD, first guess at the structure, which DFT may not use (18 atoms): 10 s on 4 vCPUs (Intel Xeon).", "r²SCAN+U single point, 6 runs (18 atoms, spin-polarised): from 12 s to 31 s (both of those: 48 k-points, light settings) on 4 vCPUs (Intel Xeon), summing to 2.1 min.", "r²SCAN+U single point, 8 runs (spin-polarised): from 5 s (18 atoms, 100 k-points, light settings) to 1.8 min (36 atoms, 72 k-points) on 16 vCPUs, summing to 4.7 min.", "r²SCAN+U search for the lowest filling of the orbitals, 2 runs (18 atoms, 12 k-points, spin-polarised, light settings): 18 s to 3.1 min each on 4 vCPUs (Intel Xeon).", "r²SCAN+U relaxation (18 atoms, 48 k-points, spin-polarised, 5 steps): 8 s on 16 vCPUs (AMD EPYC).", "r²SCAN+U single point (18 atoms, 48 k-points, light settings): 11 s on 4 vCPUs (Intel Xeon).", "r²SCAN+U single point with band energies, 2 runs (18 atoms, 144 k-points, spin-polarised): 20 s (bands at 9 k-points) and 26 s (bands at 51 k-points) on 16 vCPUs (Intel Xeon).", "Together these used 1.9 vCPU-hours."]}}